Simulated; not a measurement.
{"formula": "Ba4RhSbO8", "space_group": "Cmmm", "property": "point defect", "of": {"defect": "Sb on Rh's site"}, "method": {"name": "HSE06 supercell at one k-point, with the atoms held where r²SCAN left them after a search in PBEsol, and corrected for its size", "program": "VASP 6.6.1, with our DFT code for the band gap and the permittivities, and pydefect 0.10.1 for the correction"}, "notes": ["Charges from +2 to 0 were calculated, in a supercell of 84 atoms whose images lie 11.5 Å apart. There, at one mean-value k-point, away from Γ, VASP relaxed ten defect structures with PBEsol, and then, with r²SCAN, the best at each charge that the defect held. A relaxation stops, often at its first step in the second functional, once it is predicted to gain under 4 meV more in the first or 8 meV in the second, and that gain is counted. One that runs out of steps may have up to 50 meV left. The size correction (after Kumagai and Oba) uses a static permittivity of 12.8 to 15.8 by axis.", "Only the nearest neighbours are listed, so longer bonds may be left out."], "caution": "Some of these results are doubtful; see the notes after them.", "values": {"host_band_gap_eV": 1.84, "stable_charges": null, "transition_levels": [{"charges": "+2/+1", "above_valence_band_eV": null, "below_conduction_band_eV": null}, {"charges": "+1/0", "above_valence_band_eV": null, "below_conduction_band_eV": null}]}, "structure": {"cell": {"a": 5.76, "b": 13.321, "c": 5.76}, "sites": [["Ba", "4i", 0, 0.3535, 0], ["Ba", "4j", 0, 0.144, 0.5], ["Rh", "2a", 0, 0, 0], ["Sb", "2c", 0.5, 0, 0.5], ["O", "4i", 0, 0.158, 0], ["O", "4j", 0, 0.3509, 0.5], ["O", "8o", 0.2535, 0, 0.2576]], "relaxed_in": "r²SCAN", "starting_structure": "a guess, made by putting other elements into another crystal's structure, and relaxing or resizing it with learned potentials"}, "ground_state": {"method": "r²SCAN", "program": "our DFT code", "energy_above_hull_meV_per_atom": 0, "magnetic_order": "none"}, "notes_on_the_results": {"notes": ["VASP then ran HSE06 on two of the defect's structures and on the perfect cell, with the atoms held. Those are the states that were stable in r²SCAN or might become so, and the hybrid hasn't tested any other charge. The valence-band top is the perfect cell's highest level, moved by r²SCAN's step from its k-point to the true top, and the gap of 1.8 eV is HSE06's by our DFT code. These values leave out spin–orbit coupling, which narrows the ground state's gap by 0.02 eV.", "As the Fermi level rises through the gap, the defect's charge seems to go from +2 to +1, then 0. (+2/+1) isn't settled: at a charge of +1, not every starting structure settled in the search for a distortion that traps its electron. (+1/0) isn't settled: at a charge of +1, not every starting structure settled in the search for a distortion that traps its electron. It isn't known whether the defect can turn negative.", "Counting from the valence-band top, the study from r²SCAN's energies, in the same gap, has (+2/+1) not settled; (+1/0) not settled. Not all of that study's levels are settled.", "At a charge of +2, it has 6 O at 1.94 to 2.03 Å, where Rh had 6 O at 2.09 Å.", "In HSE06 some of the charge is in a band at a charge of +1, so that state is left out.", "These further numbers aren't settled. A state at a charge of +1 isn't counted, since some of the charge is in a band. If it is counted, then by HSE06's own states, at +2 and +1, (+2/+1) lies 0.16 eV below the conduction-band bottom. The energy of so spread an electron depends on the cell. At its one k-point, the perfect crystal's lowest empty level lies 0.23 eV above the conduction-band bottom, and the electron gains up to 0.10 eV by exchange with itself.", "The remaining notes are on the crystal's structure and ground state.", "In our tests on compounds of Rh, Ir, Pd, Pt or Au with oxygen or a halogen, so narrow a gap in r²SCAN was typically 45 to 65% narrower than HSE06's, which may itself be too wide."], "on_the_method": {"known_error": "This sort of defect wasn't checked systematically, but donors' levels deeper than 0.1 eV were 0.3 eV from measured ones on average, and anion vacancies' 0.5 eV."}}, "run_times": {"this_property": ["Our DFT code, r²SCAN single point (14 atoms, 48 k-points): 5 s on 4 vCPUs (AMD EPYC).", "Our DFT code, HSE06 single point with band energies (14 atoms, 90 k-points, bands at 4 k-points): 2.3 min on 16 vCPUs (Intel Xeon).", "Our DFT code, r²SCAN single point with band energies (14 atoms, 90 k-points, bands at 4 k-points): 10 s on 4 vCPUs (AMD EPYC).", "Our DFT code, r²SCAN DFPT Γ-point phonons, permittivity and Born charges with their ground state (14 atoms, 200 k-points, further k-points of its own for the field's response): 98 s on 16 vCPUs (AMD EPYC).", "pydefect, finite-size charge corrections, 8 runs: 2 to 3 s each on 4 vCPUs, summing to 18 s.", "Its runs, timed or not, include those on the perfect crystal, and the semilocal search for the defect's structures."]}}